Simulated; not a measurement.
{"material": "amorphous Sn₅₉In₄₁ oxide", "family": "amorphous oxide semiconductors", "design": {"base": "Sn", "second": "In", "second_percent": 41, "third": null, "third_percent": 0, "fourth": null, "fourth_percent": 0}, "nominal_atomic_percent": {"In": 14.67, "O": 64.22, "Sn": 21.11}, "method": "The learned potential PET-MAD-S 1.6 cooled 6 melts of about 100 atoms (starting temperature 3300 to 3800 K) at 73 to 250 K/ps, with its pressure corrected to DFT's, to 45% of their starting temperature, and then to 300 K in a few ps. r²SCAN+rVV10 then relaxed each glass's atoms and volume at 0 K. Springs kept the hot anions from pairing. So fast a quench leaves more disorder than a real glass has, and the composition may really crystallise or unmix. VASP then calculated the cells in r²SCAN+rVV10 at one k-point, without spin. A cell counts as relaxed if no force is over 0.15 eV/Å. A learned potential proposes how the ions follow a strain or a field, and directions in which it slides are pinned. That can leave one cell's modulus a fifth too high. The moduli are Voigt's averages, an upper bound. Neighbours are counted within 1.32 times the cation's usual distance to its three nearest anions, and their means are over the cations. The mean bond length averages each kind of bond's median. The formation energy is from the elements' crystals and molecules, whose runs had their own cutoff and k-meshes, with no correction. The electrons' responses are plain r²SCAN's. ε∞ is from our DFT code, by perturbation theory on a 3×3×3 mesh, with the cells as VASP had relaxed them. The ions' part of κ is VASP's, with Born charges from a finite field at one k-point. The spectrum is VASP's, of independent electrons on a 3×3×3 mesh, with the empty bands raised by HSE06's shift. Tauc's line is fitted where α is 30,000 to 200,000 per cm, and no gap is given where it ends well below the cells' lowest transitions. The index is at 633 nm, from our DFT code's ε∞, with that spectrum's dispersion.", "check_against_measurements": {"summary": "Against measurements on dense films and bulk glasses of oxides and oxynitrides, this method's mean error, and its root-mean-square error in a change, were: density 1% low and 5% (45 cases); Young's modulus 18% low and 21% (29 cases); index 1% high and 3% (34 cases); dielectric constant κ 3% low and 37% (76 cases); Tauc gap 13% low and 23% (31 cases, and 1 with no value). Over amorphous materials of all sorts, they were 1% high and 2% for 50 bond lengths, and 1% high and 13% for 53 coordination numbers. No formation energy or thermal conductivity was compared. Those cases had ε∞ from VASP's finite field at one k-point, so the index and κ with our DFT code's ε∞ haven't been compared with measurements.", "properties": {"density": {"bar": "met", "least_change_taken_as_resolved": "12%"}, "Young's modulus": {"bar": "missed, with an error in a change of 21% (23% among films), against a bar of 11% and 64% for predicting no change", "least_change_taken_as_resolved": "26%"}, "refractive index": {"bar": "missed, with an error in a change of 4.1% among films, against a bar of 3.5% and 19% for predicting no change", "least_change_taken_as_resolved": "7%"}, "dielectric constant κ": {"bar": "missed, with an error in a change of 37% (45% among films), against a bar of 15% and 90% for predicting no change", "least_change_taken_as_resolved": "57%"}, "mean bond length": {"bar": "missed, with an error in a change of 2.7% among films, against a bar of 2% and 22% for predicting no change", "least_change_taken_as_resolved": "4%"}, "mean coordination number": {"bar": "missed, with an error in a change of 13% (15% among films), against a bar of 10% and 69% for predicting no change", "least_change_taken_as_resolved": "17%"}}}, "density_g_per_cm3": {"mean": 6.654, "standard_error": 0.035, "cells": 6}, "youngs_modulus_gpa": {"mean": 119.835, "standard_error": 4.761, "cells": 6}, "refractive_index": {"mean": 2.149, "standard_error": 0.004, "cells": 4}, "static_dielectric_constant": {"mean": 14.945, "standard_error": 0.134, "cells": 4}, "tauc_gap_ev": {"mean": 2.15, "standard_error": 0.014, "cells": 4}, "mean_coordination": {"mean": 5.818, "standard_error": 0.025, "cells": 6}, "mean_bond_length_angstrom": {"mean": 2.106, "standard_error": 0.001, "cells": 6}, "formation_energy_ev_per_atom": {"mean": -1.765, "standard_error": 0.004, "cells": 6}, "reuss_lower_bound_on_youngs_modulus_gpa": 106.176, "neighbours": {"In": {"O": {"number": 5.852, "median_distance_angstrom": 2.166}}, "O": {"In": {"number": 1.341, "median_distance_angstrom": 2.166}, "Sn": {"number": 1.901, "median_distance_angstrom": 2.063}}, "Sn": {"O": {"number": 5.794, "median_distance_angstrom": 2.063}}}, "spectrum": {"note": "Near and below the gap it includes the defect states that so fast a quench leaves.", "photon_energy_ev": [1.1, 1.6, 2.1, 2.6, 3.1, 3.6, 4.1, 4.6, 5.1], "epsilon_2": [0.0, 0.0, 0.03, 0.161, 0.463, 0.752, 1.068, 1.31, 1.549]}, "notes_on_the_results": {"remarks": ["2 of the 6 melts showed Bragg peaks at first, and ended amorphous only when cooled again, faster.", "HSE06's highest filled and lowest empty levels at Γ, which may be a defect's, lie 2.10, 1.78, 2.13, 2.09 eV apart in the cells. It puts the six levels on each side of the gap 1.10 eV further apart, on average, than r²SCAN does.", "Tauc's line is fitted to the cells' mean r²SCAN spectrum of independent electrons, raised by that much, where α is 30,000 to 200,000 cm⁻¹. α first reaches 10,000 cm⁻¹ at 2.65 eV and 100,000 cm⁻¹ at 4.15 eV.", "The cells' own indices are 2.147, 2.141, 2.146, 2.161, and those cells' mean density is 6.636 g/cm³.", "These cells' mean spectrum absorbs at the index's wavelength (α is about 1,000 cm⁻¹), so that figure is the real part."]}, "run_times": ["melt and quench on the learned potential PET-MAD-S 1.6, 4 runs (98 atoms): 6,487 to 17,999 s each on 4 vCPUs (AMD EPYC).", "melt and quench on the learned potential PET-MAD-S 1.6, 2 runs (103 atoms): 4,149 to 4,386 s each on 16 vCPUs (AMD EPYC, Intel Xeon).", "r²SCAN response to a field in our DFT code, 4 runs (98 to 103 atoms): 29 to 35 s each on one H100."]}